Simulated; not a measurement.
{"property": "hyperfine couplings of a paramagnetic defect, as ESR and ENDOR would see them", "host": "α-Al₂O₃", "formula": "Al2O3", "defect": "Zn on a site of Al next to an interstitial H", "symbol": "Zn_Al–H_i", "charge": -1, "spin_S": "1/2", "method": "Every coupling is calculated by DFT, and not measured, in the plane-wave PAW program VASP 6.6.1 (a patched build), with the tensors as in Szász, Hornos, Marsman and Gali (Phys. Rev. B 88, 075202). Each is under its method's name: the screened hybrid HSE06; DD-PBE0, an unscreened hybrid with a share of 1/ε∞ = 0.322 of exact exchange (with ε∞ from r²SCAN in our DFT code); the meta-GGA r²SCAN; or the GGA PBEsol. With less exact exchange a trapped carrier tends to spread further. The cell has 190 sites, on r²SCAN's lattice from our DFT code, with the Γ point alone, a cutoff of 400 eV and the PAW files Al_GW, H, O and Zn_GW. The starting structure and the spin came from an earlier search over sites, shapes and spins, in r²SCAN and HSE06 in our DFT code. HSE06 relaxed it at that spin, aiming at forces under 0.05 eV/Å. Each method was then made self-consistent at that one structure and spin, from HSE06's orbitals. The contact term includes VASP's perturbative term for the core's polarisation at O, which VASP finds with a GGA's potential in every method. It leaves out the frozen core's polarisation at Al and Zn. The calculation is scalar-relativistic, with no spin–orbit coupling, and so has no g shift and no orbital term. It has no vibrations either. Nuclear spins, moments and abundances are from EasySpin's table, after Stone (IAEA INDC(NDS)-0658 and 0650). For Zn the quadrupole moment is from Stone's later table (INDC(NDS)-0833).", "lab_check": "For nuclei other than transition-metal guests' own, the method passed its check against 73 measured couplings of 45 centres: HSE06's median error in a coupling's size was 7%, with 65 within 30%. DD-PBE0's was 7%, r²SCAN's 10% and PBEsol's 19%. HSE06's median error in 16 measured quadrupole couplings' sizes was 8%, and 58 of 71 centres had the point group of their source's model. Signs weren't checked, and many of the measured values were read from abstracts or from others' tables. Another 8 measured centres have no finished calculation.", "known_error": "In tests in HSE06 on a few centres, the largest coupling of the atom with the most spin changed by up to 7% in a cell twice as large (5 centres, in SiC, AlN, Si₃N₄ and HfO₂), by up to 3% with a higher cutoff and finer grids (9 centres), and by under 1% when relaxed further (10). In the first two of those tests, weaker couplings changed by up to 11% and 6%. All of those were at the Γ point. For five more centres in smaller cells of InGaZnO₄, In₂O₃ and ZnO, three of them at a mean-value point, the higher cutoff and finer grids changed none by over 4%. In narrower gaps the spin reaches further, and the errors are larger: for Se⁺ in Si, in PBEsol, 512 sites on a mesh changed the nearest Si's coupling by about 20%, and a weaker one by over a factor of two. Each PAW file was tested on a few small radicals or free ions, against all-electron X2C in PySCF in the same functional, with the coupling's operator by our own code. Each isotope below has VASP's error in a for the worst test with s-like spin, and for the worst with pure p or d spin, whose a comes from polarisation alone, where there was such a test. Those errors are percentages of the all-electron HSE06 value, and a positive one lies on the side away from zero. With p or d spin, much of r²SCAN's and PBEsol's difference from HSE06 in a is this error in the core's treatment, so b and the atoms' spins compare the functionals more fairly. The field gradients weren't tested in that way. Quadrupole couplings of B, Zn, Ga, Ge and In may be somewhat off. Searching 61 defects again, with three times the random moves, found a lower state at 7 of their 183 stable charges (4%).", "definitions": "Couplings are for H = S·A·I, with the state's whole spin S, and include the sign of the isotope's magnetic moment. The isotropic part a is the contact term. The axial part b is half of the dipolar principal value of largest size, so an axial tensor has a + 2b along its axis and a − b across it. At g = 2, 28.0 MHz splits a line by 1 mT. Vzz is the electric field gradient's principal value of largest size, and η is |Vxx − Vyy|/|Vzz|. In the methods other than HSE06, b and Vzz are from the principal values whose axes lie nearest to HSE06's. An atom's spin is the net spin, in electrons, of all the space that is nearer to it than to any other atom, so a vacancy's is shared among its neighbours. The parts by angular momentum are those within its PAW sphere, which misses much of a diffuse orbital and can take in some of a neighbour's. Places are in Å from the defect's middle. They and the axes are in the Cartesian frame of the primitive cell below. A small v is a vacancy.", "notes": ["In the search this charge was never the lowest, at any Fermi level in the gap, so it would be seen only out of equilibrium, as after light or irradiation.", "The quadrupole coupling of Al may be somewhat too small, through its PAW file."], "structure_in_HSE06": {"in_words": "One Zn lies on a 6-fold site of Al, with 1 H at 1.77 Å and 6 O at 1.99 to 2.15 Å. One H lies between the sites, with 1 Zn at 1.77 Å, 1 Al at 1.95 Å and 6 O at 2.04 to 2.11 Å. Those two atoms are 1.77 Å apart.", "atoms_as_element_x_y_z_spin": ["Zn 0.00 0.00 -0.89 0.03", "H 0.00 0.00 0.89 0.63", "Al 0.00 0.00 2.84 0.00", "O -0.81 1.66 -0.15 0.06", "O 1.84 -0.12 -0.15 0.06", "O -1.03 -1.53 -0.15 0.06", "O -1.69 0.11 2.03 0.05", "O 0.94 1.41 2.03 0.05", "O 0.75 -1.52 2.03 0.05", "O -1.52 -0.02 -2.41 0.00", "O 0.74 1.33 -2.41 0.00", "O 0.78 -1.30 -2.41 0.00"]}, "spin_on_all_atoms_by_element": {"HSE06": {"Al": 0.01, "H": 0.63, "O": 0.33, "Zn": 0.03}, "DD-PBE0": {"Al": 0.0, "H": 0.65, "O": 0.33, "Zn": 0.03}, "r²SCAN": {"Al": 0.01, "H": 0.62, "O": 0.34, "Zn": 0.03}, "PBEsol": {"Al": 0.02, "H": 0.57, "O": 0.37, "Zn": 0.04}}, "isotopes": {"¹H": {"I": "1/2", "γ/2π_MHz/T": 42.577, "natural_abundance_percent": 99.9885, "tests_on_radicals": {"with s-like spin": {"all_electron_a_in_HSE06_MHz": 1440, "VASP's_error_percent": {"HSE06": 0, "r²SCAN": 1, "PBEsol": 0}}}}, "⁶⁷Zn": {"I": "5/2", "γ/2π_MHz/T": 2.669, "Q_barn": 0.122, "natural_abundance_percent": 4.1, "tests_on_radicals": {"with s-like spin": {"all_electron_a_in_HSE06_MHz": 577, "VASP's_error_percent": {"HSE06": -2, "r²SCAN": -1, "PBEsol": 0}}, "VASP's_error_in_b_in_HSE06_percent": 3}}, "¹⁷O": {"I": "5/2", "γ/2π_MHz/T": -5.774, "Q_barn": -0.0256, "natural_abundance_percent": 0.038, "tests_on_radicals": {"with s-like spin": {"all_electron_a_in_HSE06_MHz": -275, "VASP's_error_percent": {"HSE06": 3, "r²SCAN": 15, "PBEsol": 6}}, "with pure p spin": {"all_electron_a_in_HSE06_MHz": -58.8, "VASP's_error_percent": {"HSE06": 5, "r²SCAN": 69, "PBEsol": 19}}, "VASP's_error_in_b_in_HSE06_percent": 2}}, "²⁷Al": {"I": "5/2", "γ/2π_MHz/T": 11.103, "Q_barn": 0.1466, "natural_abundance_percent": 100.0, "tests_on_radicals": {"with s-like spin": {"all_electron_a_in_HSE06_MHz": 640, "VASP's_error_percent": {"HSE06": -1, "r²SCAN": -5, "PBEsol": 0}}, "with pure p spin": {"all_electron_a_in_HSE06_MHz": -118, "VASP's_error_percent": {"HSE06": 4, "r²SCAN": 11, "PBEsol": -4}}, "VASP's_error_in_b_in_HSE06_percent": 0}}}, "about_the_shells": "No symmetry was imposed on the runs. The approximate point group has those of the crystal's operations that keep the nearby atoms within 0.07 Å (0.2 Å in a flexible network, if its bonds match), and the main spins and their couplings within 15%, in HSE06 or on a mesh if one was run. Spins and tensors are averaged over it, since the supercell and its k-point often have less symmetry than the defect. Where they split like nuclei by more than that, the group found is too low. A shell is the nuclei of one element that lie about as far from the defect's middle and whose principal values match within about 5% of the largest, by symmetry or by chance. Its values are their mean, and its place, neighbours and axis are those of one of them. Only the defect's own atoms, those with the most spin and the most strongly coupled are given, and none that lies nearly as close to the defect's image in the next cell. The values are for one frozen structure, whose spin can be gathered on fewer atoms than ESR finds. A real centre that hops or tunnels between like distortions shows their average, and one on another of the host's sites may differ.", "approximate_point_group": "C3", "shells": [{"nucleus": "¹H", "count": 1, "role": "the defect's own and the one with the most spin in HSE06", "place_Å": "0.00 0.00 0.89", "neighbours": "1 Zn at 1.77 Å and 1 Al at 1.95 Å", "spin_on_each_atom": {"HSE06": 0.634, "DD-PBE0": 0.645, "r²SCAN": 0.622, "PBEsol": 0.575}, "spin_in_its_sphere_in_HSE06": {"s": 0.355, "p": 0.001}, "isotropic_a_MHz": {"HSE06": 1363, "DD-PBE0": 1388, "r²SCAN": 1375, "PBEsol": 1202}, "axial_b_MHz": {"HSE06": 6.2, "DD-PBE0": 6.28, "r²SCAN": 6.29, "PBEsol": 6.1}, "principal_values_in_HSE06_MHz": [1376, 1357, 1357], "axis_of_b_in_HSE06": "0.00 0.00 1.00"}, {"nucleus": "⁶⁷Zn", "count": 1, "role": "the defect's own", "place_Å": "0.00 0.00 -0.89", "from_the_nearest_atom_with_the_most_spin_Å": 1.77, "neighbours": "1 H at 1.77 Å and 6 O at 1.99 to 2.15 Å", "spin_on_each_atom": {"HSE06": 0.027, "DD-PBE0": 0.025, "r²SCAN": 0.029, "PBEsol": 0.037}, "spin_in_its_sphere_in_HSE06": {"s": -0.002, "p": 0.011, "d": 0.029}, "isotropic_a_MHz": {"HSE06": -10.5, "DD-PBE0": -11.3, "r²SCAN": -15.1, "PBEsol": 1.93}, "axial_b_MHz": {"HSE06": 6.45, "DD-PBE0": 6.38, "r²SCAN": 6.62, "PBEsol": 6.93}, "principal_values_in_HSE06_MHz": [-16.9, -16.9, 2.45], "axis_of_b_in_HSE06": "0.00 0.00 1.00", "quadrupole_coupling_eQVzz/h_MHz": {"HSE06": 2.49, "DD-PBE0": 2.54, "r²SCAN": 2.8, "PBEsol": 2.21}, "η_in_HSE06": 0.0}, {"nucleus": "¹⁷O", "count": 3, "place_Å": "-0.81 1.66 -0.15", "from_the_nearest_atom_with_the_most_spin_Å": 2.11, "neighbours": "3 Al at 1.81 to 1.91 Å and 1 Zn at 1.99 Å", "spin_on_each_atom": {"HSE06": 0.056, "DD-PBE0": 0.055, "r²SCAN": 0.058, "PBEsol": 0.061}, "spin_in_its_sphere_in_HSE06": {"s": 0.005, "p": 0.048}, "isotropic_a_MHz": {"HSE06": -41.5, "DD-PBE0": -42.5, "r²SCAN": -43.1, "PBEsol": -40.3}, "core's_part_of_a_in_HSE06_MHz": 7.89, "axial_b_MHz": {"HSE06": -10.4, "DD-PBE0": -10.3, "r²SCAN": -10.8, "PBEsol": -10.7}, "principal_values_in_HSE06_MHz": [-62.2, -31.2, -31.0], "axis_of_b_in_HSE06": "-0.45 0.85 -0.27", "quadrupole_coupling_eQVzz/h_MHz": {"HSE06": 2.04, "DD-PBE0": 2.05, "r²SCAN": 1.99, "PBEsol": 1.92}, "η_in_HSE06": 0.64}, {"nucleus": "¹⁷O", "count": 3, "place_Å": "-1.69 0.11 2.03", "from_the_nearest_atom_with_the_most_spin_Å": 2.04, "neighbours": "4 Al at 1.88 to 1.99 Å and 1 H at 2.04 Å", "spin_on_each_atom": {"HSE06": 0.05, "DD-PBE0": 0.049, "r²SCAN": 0.051, "PBEsol": 0.053}, "spin_in_its_sphere_in_HSE06": {"s": 0.004, "p": 0.041}, "isotropic_a_MHz": {"HSE06": -37.8, "DD-PBE0": -38.7, "r²SCAN": -40.6, "PBEsol": -36.1}, "core's_part_of_a_in_HSE06_MHz": 6.78, "axial_b_MHz": {"HSE06": -9.16, "DD-PBE0": -9.15, "r²SCAN": -9.4, "PBEsol": -9.09}, "principal_values_in_HSE06_MHz": [-56.1, -28.6, -28.6], "axis_of_b_in_HSE06": "0.87 -0.01 -0.50", "quadrupole_coupling_eQVzz/h_MHz": {"HSE06": 2.26, "DD-PBE0": 2.28, "r²SCAN": 2.18, "PBEsol": 2.08}, "η_in_HSE06": 0.46}, {"nucleus": "²⁷Al", "count": 1, "place_Å": "0.00 0.00 2.84", "from_the_nearest_atom_with_the_most_spin_Å": 1.95, "neighbours": "6 O at 1.88 to 1.97 Å and 1 H at 1.95 Å", "spin_on_each_atom": {"HSE06": 0.002, "DD-PBE0": 0.002, "r²SCAN": 0.001, "PBEsol": 0.006}, "spin_in_its_sphere_in_HSE06": {"s": -0.003, "p": -0.001, "d": 0.005}, "isotropic_a_MHz": {"HSE06": -25.8, "DD-PBE0": -27.0, "r²SCAN": -25.8, "PBEsol": -15.1}, "axial_b_MHz": {"HSE06": 2.5, "DD-PBE0": 2.49, "r²SCAN": 2.36, "PBEsol": 2.74}, "principal_values_in_HSE06_MHz": [-28.3, -28.3, -20.8], "axis_of_b_in_HSE06": "0.00 0.00 1.00", "quadrupole_coupling_eQVzz/h_MHz": {"HSE06": 1.07, "DD-PBE0": 1.15, "r²SCAN": 1.0, "PBEsol": 0.74}, "η_in_HSE06": 0.0}, {"nucleus": "²⁷Al", "count": 3, "place_Å": "-2.38 1.38 3.33", "from_the_nearest_atom_with_the_most_spin_Å": 3.68, "neighbours": "6 O at 1.85 to 1.98 Å", "spin_on_each_atom": {"HSE06": 0.002, "DD-PBE0": 0.002, "r²SCAN": 0.002, "PBEsol": 0.003}, "spin_in_its_sphere_in_HSE06": {"s": 0.001, "p": 0.001}, "isotropic_a_MHz": {"HSE06": 5.41, "DD-PBE0": 4.88, "r²SCAN": 5.99, "PBEsol": 8.34}, "axial_b_MHz": {"HSE06": 0.66, "DD-PBE0": 0.65, "r²SCAN": 0.67, "PBEsol": 0.71}, "principal_values_in_HSE06_MHz": [6.73, 4.84, 4.65], "axis_of_b_in_HSE06": "-0.40 0.61 0.68", "quadrupole_coupling_eQVzz/h_MHz": {"HSE06": 2.07, "DD-PBE0": 2.1, "r²SCAN": 1.96, "PBEsol": 1.96}, "η_in_HSE06": 0.43}, {"nucleus": "²⁷Al", "count": 6, "place_Å": "-0.02 2.77 1.15", "from_the_nearest_atom_with_the_most_spin_Å": 2.79, "neighbours": "6 O at 1.86 to 1.98 Å", "spin_on_each_atom": {"HSE06": -0.001, "DD-PBE0": -0.001, "r²SCAN": -0.001, "PBEsol": -0.001}, "isotropic_a_MHz": {"HSE06": -3.02, "DD-PBE0": -3.06, "r²SCAN": -3.1, "PBEsol": -3.07}, "axial_b_MHz": {"HSE06": 0.64, "DD-PBE0": 0.65, "r²SCAN": 0.64, "PBEsol": 0.6}, "principal_values_in_HSE06_MHz": [-3.8, -3.53, -1.73], "axis_of_b_in_HSE06": "-0.01 0.99 0.11", "quadrupole_coupling_eQVzz/h_MHz": {"HSE06": -3.9, "DD-PBE0": -3.93, "r²SCAN": -3.75, "PBEsol": -3.76}, "η_in_HSE06": 0.5}, {"nucleus": "¹⁷O", "count": 3, "place_Å": "3.89 -1.41 -0.17", "from_the_nearest_atom_with_the_most_spin_Å": 4.27, "neighbours": "4 Al at 1.82 to 2.03 Å", "spin_on_each_atom": {"HSE06": 0.002, "DD-PBE0": 0.002, "r²SCAN": 0.003, "PBEsol": 0.003}, "spin_in_its_sphere_in_HSE06": {"p": 0.002}, "isotropic_a_MHz": {"HSE06": -2.07, "DD-PBE0": -1.93, "r²SCAN": -2.44, "PBEsol": -2.94}, "core's_part_of_a_in_HSE06_MHz": 0.24, "axial_b_MHz": {"HSE06": -0.45, "DD-PBE0": -0.43, "r²SCAN": -0.49, "PBEsol": -0.55}, "principal_values_in_HSE06_MHz": [-2.96, -1.64, -1.6], "axis_of_b_in_HSE06": "0.83 -0.56 -0.04", "quadrupole_coupling_eQVzz/h_MHz": {"HSE06": 2.21, "DD-PBE0": 2.21, "r²SCAN": 2.1, "PBEsol": 2.07}, "η_in_HSE06": 0.84}], "agreement_between_methods": {"about": "Each is against HSE06. The overlap is 1 − Σ|s − s′|/Σ(|s| + |s′|) over all atoms, and is 1 where their spins are the same. The counts and the mean are over the shells above that have a principal value of 5 MHz or more in HSE06, and the mean is of the changes' sizes, in the principal value whose axis lies nearest to that of HSE06's largest.", "DD-PBE0": {"overlap_of_the_atoms'_spins": 0.99, "shells_with_the_same_sign_of_a": "6 of 6", "same_strongest_shell": true, "mean_change_in_the_largest_principal_value_percent": 4}, "r²SCAN": {"overlap_of_the_atoms'_spins": 0.99, "shells_with_the_same_sign_of_a": "6 of 6", "same_strongest_shell": true, "mean_change_in_the_largest_principal_value_percent": 8}, "PBEsol": {"overlap_of_the_atoms'_spins": 0.94, "shells_with_the_same_sign_of_a": "5 of 6", "same_strongest_shell": true, "mean_change_in_the_largest_principal_value_percent": 28}}, "host_crystal": {"space_group": "R-3c", "primitive_cell_Å": ["-4.7596 0.0000 0.0000", "2.3798 -4.1219 0.0000", "-2.3798 1.3740 4.3321"], "supercell_matrix": [[-2, -3, -1], [0, 2, -1], [3, 0, -1]], "nearest_image_Å": 12.7}, "run_times": ["a rough start in PBEsol or PBEsol+U, an HSE06 relaxation, and the couplings in HSE06 and then in the three other methods, in VASP (191 atoms): 2,908 s on 16 vCPUs (AMD EPYC)."]}